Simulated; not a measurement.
{"formula": "Mn5Ga2Al", "space_group": "I4/mmm", "property": "altermagnetism and spin splitting", "method": {"name": "r²SCAN", "program": "dft", "known_error": "Its classing of a given order agreed with a second analysis for all 137 antiferromagnets in our tests, so it is as sure as the calculated order and structure."}, "notes": ["The remaining notes are on the crystal's structure and ground state.", "r²SCAN can give a metal moments that are too large, or that the real one lacks, and can choose the wrong order.", "r²SCAN's large moments on Mn made several metals' volumes over 5% too large in our tests."], "values": {"is_altermagnet": false, "largest_spin_moment_within_a_sphere_μB": 3.81}, "structure": {"cell": {"a": 3.949, "c": 14.4}, "sites": [["Mn", "2a", 0, 0, 0], ["Mn", "8g", 0, 0.5, 0.1267], ["Ga", "4e", 0, 0, 0.2493], ["Al", "2b", 0, 0, 0.5]], "relaxed_in": "r²SCAN", "starting_structure": "a calculated one from the Alexandria database"}, "ground_state": {"method": "r²SCAN", "program": "dft", "energy_above_hull_meV_per_atom": 29, "magnetic_order": "antiferromagnetic"}, "notes_on_the_results": {"notes": ["In the calculated order, spins are opposed in all of the Mn1–Mn2 pairs at 2.69 Å and in none of the Mn2–Mn2 pairs at 2.79 Å. An element's sites are numbered as they come in the structure. The real crystal's pattern can be another.", "It isn't an altermagnet, since a translation takes one spin's atoms to the other's, which makes the two spins' bands the same at every k-point. None of the orders that were searched is one."]}}